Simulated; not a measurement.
{"formula": "C10H7N3S2", "space_group": "P2_1/m", "property": "refractive index and optical absorption", "method": {"name": "r²SCAN+rVV10 by independent particles, moved to HSE06's gap, without excitons, local fields, phonons or spin–orbit coupling", "program": "dft", "known_error": "In our tests on three crystals of molecules or rare-gas atoms the refractive index was 6 to 9% too high, partly because their relaxed cells are denser than the measured ones."}, "notes": ["Local fields, which are strong in a molecule or a molecular ion, would lower the index most along its bonds, and can halve the birefringence.", "The onsets rest on HSE06's gap, which is too narrow in such crystals, and leave out excitons, which lower a real edge and so take back much of that error, or reverse it. In our two tests, that gap lay 0.3 and 0.4 eV above the measured edge of absorption.", "Coordinates of k are in the reciprocal axes of the conventional cell.", "The remaining notes are on the crystal's structure and ground state.", "In a crystal of molecules, the gap in r²SCAN+rVV10 was typically 35 to 45% narrower than by G₀W₀ in our tests."], "structure": {"cell": {"a": 5.627, "b": 6.899, "c": 12.923, "beta": 98.4}, "sites": [["C", "2e", 0.0193, 0.25, 0.0696], ["C", "2e", 0.1927, 0.25, 0.9123], ["C", "2e", 0.2074, 0.25, 0.2761], ["C", "2e", 0.3388, 0.25, 0.8257], ["C", "2e", 0.6318, 0.25, 0.4138], ["C", "2e", 0.8495, 0.25, 0.4855], ["C", "4f", 0.3129, 0.0739, 0.3101], ["C", "4f", 0.4739, 0.5733, 0.621], ["H", "2e", 0.53, 0.25, 0.8547], ["H", "4f", 0.2284, 0.5605, 0.281], ["H", "4f", 0.2937, 0.1219, 0.7773], ["H", "4f", 0.3856, 0.0609, 0.5944], ["N", "2e", 0.0252, 0.25, 0.5445], ["N", "2e", 0.858, 0.25, 0.986], ["N", "2e", 0.9584, 0.25, 0.8965], ["S", "2e", 0.3127, 0.25, 0.0439], ["S", "2e", 0.9269, 0.25, 0.1928]], "relaxed_in": "r²SCAN+rVV10", "starting_structure": "a measured one from the Crystallography Open Database"}, "values": {"refractive_index_at_long_wavelengths": 1.88, "electronic_permittivity": 3.52, "refractive_index_at_589_nm": 1.94, "refractive_index_at_589_nm_by_polarisation": {"along b": 1.75, "at 39° from c": 1.84, "at 47° from a": 2.19}, "birefringence_at_long_wavelengths": 0.385, "birefringence_at_589_nm": 0.433, "abbe_number": 19, "onset_of_direct_absorption_at_1_per_μm_eV": 3.76, "onset_above_band_gap_eV": 0.48, "onset_of_direct_absorption_at_10_per_μm_eV": 4.42, "direct_absorption_at_589_nm_per_μm": 0, "efficiency_of_an_ideal_solar_cell_0.5_μm_thick_by_direct_absorption_percent": 0.8}, "ground_state": {"method": "r²SCAN+rVV10", "program": "dft", "energy_above_hull_meV_per_atom": 294, "magnetic_order": "none"}, "notes_on_the_results": {"notes": ["Every transition is moved up by 0.81 eV, which makes the least direct gap 3.28 eV, as in HSE06. That is also its band gap.", "The transition across r²SCAN+rVV10's least direct gap, at the zone-boundary point k = (0.5, 0, −0.5), is forbidden or nearly so: its Kane energy 2|p|²/m is under 0.01 eV. The first transition at that point whose mean Kane energy is 1 eV or more lies 1.77 eV higher.", "Direct absorption that is under 1 per μm, but can still matter in a thick piece, begins at the least direct gap of 3.28 eV.", "Some polarisation reaches 1 per μm at 3.50 eV, and each has done so by 4.27 eV. But they don't all reach it at once until 4.45 eV.", "Up to 10 eV, the mean ε₂, smoothed by 0.1 eV, has 5 peaks, of which the lowest in energy and the most prominent are 2.4 at 4.5 eV, 7.7 at 5.0 eV, 3.6 at 6.4 eV and 3.0 at 9.2 eV.", "The remaining notes are on the crystal's structure and ground state.", "Its volume ends 5% smaller than in the measured structure from which it began. The calculation leaves out thermal and zero-point expansion."]}, "run_times": {"this_property": ["HSE06 single point with band energies (44 atoms, 24 k-points, bands at 4 k-points): 19 s on 32 vCPUs (Intel Xeon).", "r²SCAN+rVV10 single point with independent-particle optics (44 atoms, 40 k-points, 20-point k-mesh for the optics, 189 bands, k·p interpolation between the k-points): 36 s on 16 vCPUs (Intel Xeon).", "r²SCAN+rVV10 single point with independent-particle optics (44 atoms, 40 k-points, 1 k-point for the optics, 59 empty bands): 17 s on 16 vCPUs (AMD EPYC).", "Together these used 24 vCPU-minutes."]}}